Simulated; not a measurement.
{"series": "Guests put into the same voids of amorphous Ru₅₀Ti₅₀, in which only the guest changes", "guest": "In", "host": "amorphous Ru₅₀Ti₅₀", "what": "One extra In atom, put in turn into each cell's roomiest void and the roomiest that lies 4.5 Å or more from that, and the lowest way that was found out of the place in which it comes to rest. That can be the site of a host atom, which it has pushed away. These are single hops, often uphill or with neighbours moving too, and not a path across the film.", "method": "Plane-wave PAW DFT in our DFT code, in neutral cells at the host's own lattice, with a Gaussian smearing of 0.1 eV and no vibrational terms. r²SCAN relaxed the atoms to about 0.025 eV/Å, and ran climbing-image elastic bands to 0.06, at the one k-point (¼, ¼, ¼) and without the program's default test that a top has only one unstable direction. Its energies are single points with a search for lower electronic states, on a shifted 2×2×2 mesh, with a smooth cutoff centred on 510 eV, and are extrapolated to no smearing. PBEsol and RPBE have the same structures, scaled to the host's volume in that functional, with no relaxation or search of their own, so a very low barrier can come out negative. They start from r²SCAN's state, or for a foreign guest from V to Ni afresh, with a moment on it.", "search": "The learned potential PET-MAD-S 1.6 let the guest fall, up to six times, to any lower state that it found within 2 Å or behind a barrier under 0.3 eV. It then pulled it in up to 16 directions until it rested in a well 2 Å or more away, and relaxed up to six of those paths. r²SCAN ran up to four of the lowest. From r²SCAN's start, another learned potential then made bands to up to 32 points around the guest, and r²SCAN ran up to three of the lowest. Where r²SCAN met a lower start, both searches proposed again from there, for up to six rounds in all. r²SCAN's lowest band from the last start that moves the guest 1.8 Å or more is given, with any that ends in a well preferred.", "definitions": "The solution energy is the cell's with the guest, less the host's and that of an atom of the guest's element. Where the host relaxed to a lower state once the guest was taken out, that state is the reference (host_settled_by_eV). The barrier is the path's top over its start, and the top over the element is the sum of those two. Any settling of the glass along the path counts in its top and end. An element's reference is its crystal, relaxed in each functional: body-centred tetragonal In. A rate is (kT/h) exp(−barrier/kT), with that prefactor assumed, for a guest that is already at the start. It ignores the hop back, and so is no rate of diffusion. Neighbours lie within 0.45 Å of the sum of the two covalent radii. Charges and volumes are Bader's, and are null where the program warned of unstable basins at or beside the guest, and for Be, whose charges proved erratic. Moments are Hirshfeld's, and in a host that is otherwise no magnet a small one on the cell alone may be an artefact. atoms_near lists those within 3.6 Å of the guest, by their x, y and z from it in Å. band is at the one k-point, and gives each image's distance of the guest from its start in Å, and its energy in eV. Of the other bands, an unfinished one was usually stopped as too high, so its top is no saddle, and one to no well ends under 0.05 eV below its top. band's_warnings are the program's own codes. estimated_change_at_a_relaxed_volume_eV comes from the pressures and the bulk modulus, and isn't included in any value.", "lab_check": "This missed its check. In 16 scored cases in glasses of metals alone, the main method's mean barrier was on average 48% from the measured activation energy of diffusion (Hahn et al., 1987; Dörner and Mehrer, 1991; Sharma et al., 1994; Faupel et al., 2003; Rigoni et al., 2024), and too low in all, where our mark was 20%. So these single hops' barriers and rates shouldn't be taken for those of long-range diffusion. Changes between guests in one glass were off by a mean of 0.18 eV, or 65% of their measured size, and 8 of the 8 over 0.3 eV had the right sign. Ag's mean barrier in CuZr was 32% over a doubtful measurement that we had set aside beforehand. No solution energy was checked.", "known_errors": "Sites differ, so in nitrides and carbides a case's mean solution energy has a standard error of about 0.24 eV (34% of its typical size), and its mean barrier one of 0.23 eV (18%). In other hosts those are 0.16 eV (26%) and 0.18 eV (16%). A missed path leaves a barrier too high, and a missed site leaves a solution energy too high and usually its barrier too low. A settling of the glass that no run exposed counts as binding, and leaves a solution energy too low. The later rounds of the search lowered the first round's top by over 0.1 eV in 161 of 791 voids. In 5% of hops the motion across the top is chiefly the host's, so the barrier of the guest's own step may differ. In 15 cases, a search twice as hard from another seed moved 90 solution energies by a mean of 0.24 eV (31% of their mean size): 22 down and 14 up by over 0.1 eV, and at worst by 2.0. It moved 88 barriers by a mean of 0.29 eV (22% of their mean size): 22 down and 24 up by over 0.1 eV, and at worst by 2.5. It moved those 15 cases' mean barriers by a mean of 0.16 eV (12% of their mean size). Going from the one k-point to the mesh moved 1309 barriers of voids and vacancies by a mean of 0.05 eV (5% of their mean size), and a 3×3×3 mesh then moved 16 voids' barriers by a mean of 0.02 eV (1% of their mean size). VASP's r²SCAN, on the same structures, differed from 23 barriers by a mean of 0.005 eV (0.5% of their mean size). The test of a top's order left 13 voids' barriers unchanged, 12 of them in metallic glasses. Three more, in trial cells of nitrides, gave no comparison, as the repeat found a lower start. No larger cell was tried.", "the_host": {"cells": "3 periodic cells with no surface, chosen from four or five for a low energy and no strong Bragg peak, though so small a cell can be partly ordered or demixed. Learned potentials quenched them from the melt (NEP89, under 1 GPa, at about 100 K/ps; PET-MAD-S 1.6 at about 100 and 2000 K/ps). The learned PET-MAD-S 1.6 annealed each briefly and kept whichever of 510 or more local disturbances, swaps of unlike atoms among them, lowered it, and r²SCAN relaxed it to about zero stress. Such a glass can still settle further, and a deposited film can be more porous, less pure or crystalline.", "atoms_in_a_cell": {"Ru": 50, "Ti": 50}, "in_r²SCAN_without_spin": {"density_g_cm3": 8.17, "one_cell's_rough_bulk_modulus_GPa": 200, "states_at_the_Fermi_level_per_eV_and_atom": 0.7, "mean_Bader_charges_e": {"Ru": -1.29, "Ti": 1.29}}}, "over_the_voids": {"solution_energy_eV": {"count": 6, "mean": {"r²SCAN": 0.15, "PBEsol": 0.09, "RPBE": 0.36}, "r²SCAN's_range": [-2.15, 1.94], "r²SCAN's_standard_error": 0.58, "methods'_agreement_beyond_0.05_eV": {"on_each_member's_sign": {"agree": 5, "disagree": 1}, "on_each_pair's_order": {"agree": 14, "disagree": 0, "too_close_to_tell": 1}}}, "barrier_eV": {"count": 6, "mean": {"r²SCAN": 1.12, "PBEsol": 1.14, "RPBE": 1.02}, "r²SCAN's_range": [0.57, 1.75], "r²SCAN's_standard_error": 0.22, "methods'_agreement_beyond_0.05_eV": {"on_each_member's_sign": {"agree": 6, "disagree": 0}, "on_each_pair's_order": {"agree": 11, "disagree": 2, "too_close_to_tell": 2}}}, "top_over_the_element_eV": {"count": 6, "mean": {"r²SCAN": 1.28, "PBEsol": 1.22, "RPBE": 1.37}, "r²SCAN's_range": [-0.4, 2.67], "r²SCAN's_standard_error": 0.48, "methods'_agreement_beyond_0.05_eV": {"on_each_member's_sign": {"agree": 6, "disagree": 0}, "on_each_pair's_order": {"agree": 15, "disagree": 0}}}}, "voids": [{"cell": 1, "solution_energy_eV": {"r²SCAN": 0.88, "PBEsol": 0.58, "RPBE": 0.91}, "barrier_eV": {"r²SCAN": 1.53, "PBEsol": 1.7, "RPBE": 1.46}, "top_over_the_element_eV": {"r²SCAN": 2.41, "PBEsol": 2.28, "RPBE": 2.36}, "end_over_start_eV": {"r²SCAN": 0.92, "PBEsol": 1.08, "RPBE": 0.86}, "log10_of_the_hop's_rate_per_s": {"100 °C": {"r²SCAN": -7.7, "PBEsol": -10.1, "RPBE": -6.8, "spread": 3.3}, "400 °C": {"r²SCAN": 1.7, "PBEsol": 0.4, "RPBE": 2.2, "spread": 1.8}}, "in_r²SCAN": {"start's_distance_from_the_void_Å": 0.5, "at_the_start": {"neighbours": {"Ru": {"count": 6, "shortest_Å": 2.64, "mean_Å": 2.76}, "Ti": {"count": 6, "shortest_Å": 2.68, "mean_Å": 2.92}}, "charge_e": -0.05, "volume_Å³": 16.8, "moment_μB": 0.0, "atoms_near": "Ru -1.69 -1.16 -1.66; Ti 1.42 0.07 2.27; Ru -1.07 0.68 2.40; Ti -1.26 2.03 -1.30; Ru 2.51 -1.10 -0.10; Ti 1.19 -0.89 -2.33; Ru 1.13 2.43 0.84; Ru 1.45 1.59 -1.81; Ti -1.69 -1.84 1.33; Ru 0.25 -2.77 -0.63; Ti -3.03 0.35 0.15; Ru -1.82 2.74 0.92; Ti 1.14 -2.69 1.82; Ti 3.33 1.27 0.07"}, "host_atoms_displaced_over_1_Å_at_the_start": {"Ru": 2, "Ti": 1}, "rise_in_the_cell's_pressure_on_insertion_GPa": 2.07, "estimated_change_at_a_relaxed_volume_eV": {"solution_energy": -0.1, "barrier": -0.07}, "at_the_top": {"neighbours": {"Ru": {"count": 4, "shortest_Å": 2.59, "mean_Å": 2.73}, "Ti": {"count": 6, "shortest_Å": 2.64, "mean_Å": 2.85}}, "charge_e": -0.26, "volume_Å³": 19.2, "moment_μB": 0.0, "cell's_moment_μB": 0.8, "atoms_near": "Ru -1.17 0.08 -2.31; Ti -1.70 -0.85 1.84; Ru 2.73 0.00 -0.03; Ti 1.53 0.18 -2.29; Ru 1.23 -2.33 -0.86; Ru -0.81 1.56 2.21; Ti 1.61 1.21 1.98; Ti -0.46 2.71 -0.95; Ti 1.48 -1.66 1.88; Ti -2.69 1.42 0.28; Ru -1.78 -2.66 -1.14"}, "moving_most_across_the_top": "the guest", "at_the_end": {"neighbours": {"Ru": {"count": 6, "shortest_Å": 2.62, "mean_Å": 2.89}, "Ti": {"count": 7, "shortest_Å": 2.62, "mean_Å": 3.04}}, "charge_e": -0.21, "volume_Å³": 19.6, "moment_μB": 0.0}, "jump_Å": 2.44, "neighbours_left_behind": 4, "other_atoms_that_moved_over_1_Å": ["Ti 1.6", "Ru 1.4", "Ti 1.0"], "band": [[0.0, 0.0], [0.2, 0.14], [0.4, 0.84], [0.8, 1.42], [1.1, 1.57], [1.4, 1.43], [1.6, 1.26], [1.9, 1.15], [2.2, 1.05], [2.3, 0.98], [2.4, 0.95]], "other_bands'_tops_eV": ["1.59", "1.76 (unfinished)", "1.91 (unfinished)", "1.92 (unfinished)", "2.04 (unfinished)", "2.20 (unfinished)"], "moved_with_spin": false, "rise_in_the_cell's_pressure_from_start_to_top_GPa": 0.67}}, {"cell": 1, "took_the_site_of_a_host_atom": "Ti", "solution_energy_eV": {"r²SCAN": 1.94, "PBEsol": 1.98, "RPBE": 2.12}, "barrier_eV": {"r²SCAN": 0.73, "PBEsol": 0.73, "RPBE": 0.61}, "top_over_the_element_eV": {"r²SCAN": 2.67, "PBEsol": 2.7, "RPBE": 2.73}, "end_over_start_eV": {"r²SCAN": -0.49, "PBEsol": -0.62, "RPBE": -0.56}, "log10_of_the_hop's_rate_per_s": {"100 °C": {"r²SCAN": 3.0, "PBEsol": 3.1, "RPBE": 4.7, "spread": 1.7}, "400 °C": {"r²SCAN": 7.7, "PBEsol": 7.7, "RPBE": 8.6, "spread": 0.9}}, "in_r²SCAN": {"start's_distance_from_the_void_Å": 1.8, "at_the_start": {"neighbours": {"Ru": {"count": 5, "shortest_Å": 2.64, "mean_Å": 2.86}, "Ti": {"count": 7, "shortest_Å": 2.73, "mean_Å": 2.86}}, "charge_e": -0.26, "volume_Å³": 18.8, "moment_μB": 0.0, "atoms_near": "Ru -1.10 2.34 0.52; Ti -1.31 -1.45 -1.90; Ru -1.77 -1.98 0.61; Ti 1.52 2.11 0.84; Ti 0.69 -2.17 1.56; Ti 2.67 -0.50 -0.64; Ru -2.44 0.56 -1.43; Ti -0.28 1.50 -2.51; Ru 1.22 -1.37 -2.41; Ru 2.24 -0.32 2.01; Ti -0.07 0.36 3.01; Ti -2.57 0.45 1.57; Ti 0.08 -3.39 -1.07"}, "host_atoms_displaced_over_1_Å_at_the_start": {"Ti": 2}, "rise_in_the_cell's_pressure_on_insertion_GPa": 2.79, "estimated_change_at_a_relaxed_volume_eV": {"solution_energy": -0.18, "barrier": -0.06}, "at_the_top": {"neighbours": {"Ru": {"count": 4, "shortest_Å": 2.6, "mean_Å": 2.86}, "Ti": {"count": 7, "shortest_Å": 2.72, "mean_Å": 2.89}}, "charge_e": -0.25, "volume_Å³": 19.3, "moment_μB": 0.0, "atoms_near": "Ru -1.60 2.01 0.42; Ti -1.80 -1.61 -1.25; Ti 2.41 -1.13 -0.65; Ti 1.55 2.14 0.77; Ru 1.91 -0.77 2.02; Ti 0.30 -2.53 1.37; Ti -0.44 -0.04 2.93; Ru 0.65 -1.71 -2.33; Ti -0.79 1.07 -2.67; Ru 2.11 1.30 -1.69; Ti -2.87 0.07 1.42; Ru -2.96 0.37 -1.59; Ru -2.09 -2.56 0.89; Ru 0.18 3.15 -1.44"}, "moving_most_across_the_top": "Ti, 2.8 Å from the guest", "at_the_end": {"neighbours": {"Ru": {"count": 7, "shortest_Å": 2.64, "mean_Å": 2.88}, "Ti": {"count": 6, "shortest_Å": 2.67, "mean_Å": 2.96}}, "charge_e": -0.08, "volume_Å³": 18.0, "moment_μB": 0.0}, "jump_Å": 2.29, "neighbours_left_behind": 6, "other_atoms_that_moved_over_1_Å": ["Ti 2.2", "Ti 2.2", "Ti 2.1", "Ti 1.1"], "band": [[0.0, 0.0], [0.1, 0.16], [0.3, 0.53], [0.6, 0.78], [0.8, 0.75], [1.1, 0.68], [1.5, 0.45], [1.8, 0.11], [2.0, -0.06], [2.2, -0.25], [2.3, -0.36]], "other_bands'_tops_eV": ["0.99 (unfinished)", "1.04 (unfinished)", "1.05 (unfinished)", "1.34 (unfinished)", "1.61 (unfinished)"], "moved_with_spin": false, "rise_in_the_cell's_pressure_from_start_to_top_GPa": 0.43}}, {"cell": 2, "solution_energy_eV": {"r²SCAN": -0.43, "PBEsol": -0.61, "RPBE": -0.31}, "barrier_eV": {"r²SCAN": 1.52, "PBEsol": 1.6, "RPBE": 1.48}, "top_over_the_element_eV": {"r²SCAN": 1.09, "PBEsol": 0.98, "RPBE": 1.17}, "end_over_start_eV": {"r²SCAN": 1.39, "PBEsol": 1.52, "RPBE": 1.41}, "log10_of_the_hop's_rate_per_s": {"100 °C": {"r²SCAN": -7.6, "PBEsol": -8.7, "RPBE": -7.1, "spread": 1.6}, "400 °C": {"r²SCAN": 1.8, "PBEsol": 1.2, "RPBE": 2.1, "spread": 0.9}}, "in_r²SCAN": {"start's_distance_from_the_void_Å": 1.1, "at_the_start": {"neighbours": {"Ru": {"count": 6, "shortest_Å": 2.61, "mean_Å": 2.76}, "Ti": {"count": 5, "shortest_Å": 2.66, "mean_Å": 2.9}}, "charge_e": -0.28, "volume_Å³": 19.2, "moment_μB": 0.0, "atoms_near": "Ru -1.86 1.65 0.80; Ru 1.58 0.12 -2.13; Ti 0.55 -2.35 -1.12; Ti -1.25 -0.53 2.30; Ru 2.30 1.45 -0.04; Ru -0.35 2.17 -1.73; Ru 0.88 1.28 2.41; Ru -0.98 -0.81 -2.63; Ti -2.74 -1.25 -0.08; Ti 1.53 -1.67 2.07; Ti 0.34 3.01 0.66; Ti 3.38 -0.93 -0.21; Ti -2.72 1.22 -2.02"}, "host_atoms_displaced_over_1_Å_at_the_start": {"Ru": 1}, "rise_in_the_cell's_pressure_on_insertion_GPa": 2.22, "estimated_change_at_a_relaxed_volume_eV": {"solution_energy": -0.12, "barrier": -0.05}, "at_the_top": {"neighbours": {"Ru": {"count": 6, "shortest_Å": 2.61, "mean_Å": 2.77}, "Ti": {"count": 4, "shortest_Å": 2.68, "mean_Å": 2.87}}, "charge_e": -0.13, "volume_Å³": 18.9, "moment_μB": 0.0, "atoms_near": "Ru -2.49 0.74 0.15; Ti -0.15 -2.52 -0.90; Ru 2.31 1.23 0.59; Ru 2.08 -0.09 -1.72; Ti 0.14 2.75 0.63; Ru -0.91 1.91 -1.88; Ti -1.59 -0.79 2.26; Ru 0.47 1.03 2.65; Ru -1.49 -0.70 -2.38; Ti 1.15 -1.83 2.24; Ti -3.08 -1.65 -0.07"}, "moving_most_across_the_top": "Ru, 2.7 Å from the guest", "at_the_end": {"neighbours": {"Ru": {"count": 6, "shortest_Å": 2.64, "mean_Å": 2.79}, "Ti": {"count": 5, "shortest_Å": 2.75, "mean_Å": 2.97}}, "charge_e": 0.0, "volume_Å³": 18.4, "moment_μB": 0.0}, "jump_Å": 2.22, "neighbours_left_behind": 4, "other_atoms_that_moved_over_1_Å": ["Ti 1.6", "Ru 1.6", "Ru 1.4", "Ru 1.3", "Ti 1.1"], "band": [[0.0, 0.0], [0.1, 0.84], [0.2, 1.52], [0.7], [1.1, 1.05], [1.1, 0.23], [1.2, 0.04], [1.2, 0.28], [1.3, 1.03], [1.7, 1.66], [2.2, 1.54]], "band's_warnings": ["neb_end_point"], "other_bands'_tops_eV": ["1.85", "2.10 (unfinished)", "2.38 (unfinished)", "2.60 (unfinished)", "2.81 (unfinished)"], "moved_with_spin": false, "rise_in_the_cell's_pressure_from_start_to_top_GPa": 0.41}}, {"cell": 2, "solution_energy_eV": {"r²SCAN": -2.15, "PBEsol": -1.87, "RPBE": -1.61}, "barrier_eV": {"r²SCAN": 1.75, "PBEsol": 1.48, "RPBE": 1.4}, "top_over_the_element_eV": {"r²SCAN": -0.4, "PBEsol": -0.39, "RPBE": -0.2}, "end_over_start_eV": {"r²SCAN": 1.37, "PBEsol": 1.06, "RPBE": 1.1}, "log10_of_the_hop's_rate_per_s": {"100 °C": {"r²SCAN": -10.8, "PBEsol": -7.1, "RPBE": -6.0, "spread": 4.8}, "400 °C": {"r²SCAN": 0.0, "PBEsol": 2.1, "RPBE": 2.7, "spread": 2.7}}, "in_r²SCAN": {"start's_distance_from_the_void_Å": 0.9, "at_the_start": {"neighbours": {"Ru": {"count": 5, "shortest_Å": 2.7, "mean_Å": 2.91}, "Ti": {"count": 8, "shortest_Å": 2.82, "mean_Å": 3.02}}, "charge_e": -0.14, "volume_Å³": 19.4, "moment_μB": 0.0}, "host_atoms_displaced_over_1_Å_at_the_start": {"Ru": 8, "Ti": 9}, "rise_in_the_cell's_pressure_on_insertion_GPa": 2.2, "estimated_change_at_a_relaxed_volume_eV": {"solution_energy": -0.12, "barrier": -0.07}, "at_the_top": {"neighbours": {"Ru": {"count": 6, "shortest_Å": 2.62, "mean_Å": 2.82}, "Ti": {"count": 6, "shortest_Å": 2.75, "mean_Å": 2.91}}, "charge_e": -0.11, "volume_Å³": 18.2, "moment_μB": 0.0, "atoms_near": "Ru 2.59 0.35 -0.18; Ru -0.30 -0.56 -2.61; Ru -0.80 0.59 2.50; Ti -1.09 2.09 -1.40; Ti 1.24 -1.08 2.24; Ti -2.60 -0.63 -0.81; Ru -0.92 -2.16 1.57; Ru 1.57 -2.45 -0.04; Ti -0.85 -2.77 -0.77; Ti 1.48 1.80 1.92; Ti 1.69 1.29 -2.29; Ru 1.31 2.89 -0.34"}, "moving_most_across_the_top": "Ti, 2.8 Å from the guest", "at_the_end": {"neighbours": {"Ru": {"count": 7, "shortest_Å": 2.59, "mean_Å": 2.91}, "Ti": {"count": 5, "shortest_Å": 2.74, "mean_Å": 2.93}}, "charge_e": 0.02, "volume_Å³": 18.3, "moment_μB": 0.0}, "jump_Å": 2.6, "neighbours_left_behind": 8, "other_atoms_that_moved_over_1_Å": ["Ru 2.9", "Ti 1.9", "Ti 1.2", "Ru 1.1", "Ru 1.0"], "band": [[0.0, 0.0], [0.1, 0.24], [0.2, 0.74], [0.7, 1.25], [1.6, 1.44], [1.9, 1.45], [1.9, 1.48], [2.1, 1.66], [2.3, 1.67], [2.4, 1.56], [2.6, 1.19]], "other_bands'_tops_eV": ["2.09", "2.14", "1.99 (unfinished)", "2.30 (unfinished)", "4.12 (unfinished)"], "moved_with_spin": false, "rise_in_the_cell's_pressure_from_start_to_top_GPa": 0.59}}, {"cell": 3, "took_the_site_of_a_host_atom": "Ti", "solution_energy_eV": {"r²SCAN": -0.18, "PBEsol": -0.3, "RPBE": 0.06}, "barrier_eV": {"r²SCAN": 0.57, "PBEsol": 0.6, "RPBE": 0.51}, "top_over_the_element_eV": {"r²SCAN": 0.39, "PBEsol": 0.3, "RPBE": 0.57}, "end_over_start_eV": {"r²SCAN": 0.1, "PBEsol": 0.34, "RPBE": 0.06}, "log10_of_the_hop's_rate_per_s": {"100 °C": {"r²SCAN": 5.2, "PBEsol": 4.8, "RPBE": 6.1, "spread": 1.3}, "400 °C": {"r²SCAN": 8.9, "PBEsol": 8.7, "RPBE": 9.4, "spread": 0.7}}, "in_r²SCAN": {"start's_distance_from_the_void_Å": 1.5, "at_the_start": {"neighbours": {"Ru": {"count": 4, "shortest_Å": 2.61, "mean_Å": 2.85}, "Ti": {"count": 8, "shortest_Å": 2.68, "mean_Å": 3.0}}, "charge_e": -0.42, "volume_Å³": 21.1, "moment_μB": 0.0, "atoms_near": "Ru -0.41 -2.27 1.21; Ti 2.07 -0.21 -1.69; Ru 1.18 2.38 -0.85; Ti -0.40 2.24 1.62; Ru -0.13 0.56 -2.78; Ti -2.39 1.38 -0.77; Ti -1.85 -1.52 -1.79; Ti 1.21 -0.90 2.64; Ti -2.74 -0.53 1.25; Ru 2.92 -1.13 0.43; Ti 2.70 1.29 1.11; Ti 1.16 -3.02 -0.87"}, "host_atoms_displaced_over_1_Å_at_the_start": {"Ru": 1, "Ti": 4}, "rise_in_the_cell's_pressure_on_insertion_GPa": 1.79, "estimated_change_at_a_relaxed_volume_eV": {"solution_energy": -0.08, "barrier": -0.04}, "at_the_top": {"neighbours": {"Ru": {"count": 5, "shortest_Å": 2.53, "mean_Å": 3.02}, "Ti": {"count": 7, "shortest_Å": 2.6, "mean_Å": 2.96}}, "charge_e": -0.3, "volume_Å³": 20.8, "moment_μB": 0.0, "atoms_near": "Ru 0.27 -2.52 0.14; Ti 0.11 2.50 0.72; Ti -1.85 1.28 -1.62; Ti 1.66 -1.22 1.95; Ti 1.91 -0.48 -2.17; Ti -2.88 -0.58 0.27; Ru 1.38 2.06 -1.69; Ti 2.96 1.03 0.33; Ru -1.52 -0.34 2.78; Ru -2.45 1.87 0.82; Ru 1.42 1.28 2.58; Ti -1.42 -1.68 -2.66; Ru 3.21 -1.40 -0.27"}, "moving_most_across_the_top": "the guest", "at_the_end": {"neighbours": {"Ru": {"count": 4, "shortest_Å": 2.63, "mean_Å": 2.84}, "Ti": {"count": 8, "shortest_Å": 2.8, "mean_Å": 3.06}}, "charge_e": -0.18, "volume_Å³": 20.5, "moment_μB": 0.0}, "jump_Å": 2.4, "neighbours_left_behind": 7, "other_atoms_that_moved_over_1_Å": ["Ti 1.4", "Ti 1.4", "Ru 1.1", "Ti 1.0"], "band": [[0.0, 0.0], [0.2, 0.11], [0.5, 0.37], [0.9, 0.55], [1.2, 0.49], [1.7, 0.27], [1.9, 0.23], [2.0, 0.26], [2.1, 0.21], [2.3, 0.09], [2.4, 0.04]], "other_bands'_tops_eV": ["0.55", "1.98 (unfinished)", "2.38 (unfinished)"], "moved_with_spin": false, "rise_in_the_cell's_pressure_from_start_to_top_GPa": 0.39}}, {"cell": 3, "took_the_site_of_a_host_atom": "Ti", "doubts": ["Some of these results are doubtful; see the notes after them."], "solution_energy_eV": {"r²SCAN": 0.87, "PBEsol": 0.75, "RPBE": 0.97}, "barrier_eV": {"r²SCAN": 0.64, "PBEsol": 0.71, "RPBE": 0.65}, "top_over_the_element_eV": {"r²SCAN": 1.5, "PBEsol": 1.47, "RPBE": 1.61}, "end_over_start_eV": {"r²SCAN": 0.63, "PBEsol": 0.73, "RPBE": 0.63}, "log10_of_the_hop's_rate_per_s": {"100 °C": {"r²SCAN": 4.3, "PBEsol": 3.2, "RPBE": 4.2, "spread": 1.1}, "400 °C": {"r²SCAN": 8.4, "PBEsol": 7.8, "RPBE": 8.3, "spread": 0.6}}, "host_settled_by_eV": {"r²SCAN": 0.29}, "in_r²SCAN": {"start's_distance_from_the_void_Å": 1.2, "at_the_start": {"neighbours": {"Ru": {"count": 6, "shortest_Å": 2.69, "mean_Å": 2.83}, "Ti": {"count": 6, "shortest_Å": 2.68, "mean_Å": 2.83}}, "charge_e": -0.17, "volume_Å³": 17.9, "moment_μB": 0.0, "atoms_near": "Ti 2.26 -0.20 -1.42; Ru -0.28 2.67 -0.08; Ru -2.51 0.86 0.58; Ti -0.17 1.40 2.38; Ru 1.10 -2.44 -0.71; Ru 2.44 -0.45 1.27; Ti -2.32 -1.57 -0.19; Ti 0.34 -2.12 1.84; Ru 0.35 1.33 -2.48; Ti -1.94 1.18 -1.74; Ti -0.21 -1.33 -2.75; Ru -1.71 -1.13 2.46; Ru 2.34 2.43 -1.12; Ru 2.01 2.49 1.59"}, "host_atoms_displaced_over_1_Å_at_the_start": {"Ru": 1, "Ti": 1}, "rise_in_the_cell's_pressure_on_insertion_GPa": 2.33, "estimated_change_at_a_relaxed_volume_eV": {"solution_energy": -0.11, "barrier": -0.02}, "at_the_top": {"neighbours": {"Ru": {"count": 6, "shortest_Å": 2.72, "mean_Å": 2.92}, "Ti": {"count": 6, "shortest_Å": 2.67, "mean_Å": 2.92}}, "charge_e": -0.14, "volume_Å³": 18.8, "moment_μB": 0.0, "atoms_near": "Ti -2.02 -0.93 1.47; Ti 0.90 -1.58 -1.96; Ti 2.45 1.02 0.48; Ru -1.53 1.55 1.64; Ru -2.06 -0.94 -1.57; Ru 2.22 -1.62 0.35; Ti -0.84 2.62 -0.49; Ru 1.34 2.06 -1.53; Ru -0.42 -2.79 1.30; Ti 1.24 -1.10 2.79; Ru -0.42 0.82 -3.13; Ti -1.14 -3.12 -0.86"}, "moving_most_across_the_top": "the guest", "at_the_end": {"neighbours": {"Ru": {"count": 5, "shortest_Å": 2.67, "mean_Å": 2.79}, "Ti": {"count": 6, "shortest_Å": 2.65, "mean_Å": 2.91}}, "charge_e": -0.23, "volume_Å³": 19.1, "moment_μB": 0.0}, "jump_Å": 2.13, "neighbours_left_behind": 5, "other_atoms_that_moved_over_1_Å": ["Ti 1.4", "Ti 1.2"], "band": [[0.0, 0.0], [0.2, 0.16], [0.4, 0.35], [0.8, 0.57], [1.2, 0.62], [1.4, 0.64], [1.7, 0.7], [1.9, 0.66], [2.1, 0.63]], "other_bands'_tops_eV": ["0.70", "0.70", "1.50", "1.77", "1.83 (unfinished)"], "proposed_paths_that_gave_no_band": 1, "moved_with_spin": false, "rise_in_the_cell's_pressure_from_start_to_top_GPa": 0.18}, "notes_on_the_results": {"doubts": ["The end lies under 0.05 eV below the top, on the band or in the single points, so the guest may fall straight back."]}}], "run_times": ["a search for paths on the learned potential PET-MAD-S 1.6 (101 atoms): 4,178 s on 16 vCPUs (AMD EPYC).", "r²SCAN relaxations and elastic bands in our DFT code, for a guest in a void, 17 runs (101 atoms): 39 to 120 s each on one H100.", "searches for saddles and their ends with a learned potential, and not DFT, 9 runs (101 atoms): 53 to 121 s each on one shared H100.", "a search for paths on the learned potential PET-MAD-S 1.6, 2 runs (101 atoms): 1,845 to 2,561 s each on 4 vCPUs (AMD EPYC).", "searches for lower electronic states, and single points in r²SCAN, PBEsol and RPBE, in our DFT code, 8 runs (100 to 101 atoms): 37 to 176 s each on one H100.", "r²SCAN relaxation of an element's crystal in our DFT code (1 atoms): 19 s on 8 vCPUs (AMD EPYC).", "PBEsol relaxation of an element's crystal in our DFT code (1 atoms): 16 s on 8 vCPUs (AMD EPYC).", "RPBE relaxation of an element's crystal in our DFT code (1 atoms): 20 s on 8 vCPUs (AMD EPYC).", "searches for lower electronic states, and single points in r²SCAN, PBEsol and RPBE, in our DFT code, 2 runs (100 atoms): 41 to 43 s each on one H200."]}